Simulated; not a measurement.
{"formula": "SiS2", "space_group": "Pna2_1", "property": "orbital make-up of the electronic states", "method": {"name": "r²SCAN, with Löwdin's projections of the states", "program": "our DFT code", "known_error": "In our tests on 61 crystals, our DFT code and VASP agreed within 0.05 eV on a centre and 1 point on a share nine times in ten, but another choice of orbitals often changes a share by 10 to 60% of itself, and typically moves a centre by 0.1 eV, or by 0.3 for an early metal's d and 0.7 for a metal's p."}, "notes": ["Our DFT code projects the states on free atoms' orbitals, made orthogonal by Löwdin's method, and our own script averages over energy, so counts and shares are approximate.", "A shell's centre is the mean energy of the middle 80% of its filled states, over all its element's atoms, and its marks are the means around their 10% and 90% points. Its count includes its share of the bonds, so a formally empty shell has one too.", "Energies are from the valence-band top, and states are counted down to −17 eV. A shell may have gaps between its marks, so its centre is a mean and needn't be a level. Weight in a distant band can pull a mark far out, and the centre too.", "The shares of the highest filled and the lowest empty state are means over any states that are degenerate with them. Those within 0.3 eV can differ, since a flatter band nearby can outweigh that state.", "The remaining notes are on the crystal's structure and ground state.", "The gap in r²SCAN is typically 20 to 30% too narrow, by our tests."], "caution": "Some of these results are doubtful; see the notes after them.", "structure": {"cell": {"a": 5.886, "b": 7.792, "c": 5.796}, "sites": [["Si", "4a", 0.0685, 0.1247, 0], ["S", "4a", 0.0473, 0.1152, 0.3699], ["S", "4a", 0.0858, 0.6432, 0.385]], "relaxed_in": "r²SCAN", "starting_structure": "a calculated one from the Open Quantum Materials Database"}, "values": {"filled_shells": {"Si 3p": {"electrons_per_atom": 2.2, "centre_eV": null, "lower_mark_eV": null, "upper_mark_eV": -2.0}, "S 3p": {"electrons_per_atom": 4.6, "centre_eV": -2.29, "lower_mark_eV": -6.0, "upper_mark_eV": -0.3}}, "shares_within_0.3_eV_of_the_valence_band_top_percent": {"S 3p": 95, "Si 3p": 2, "the rest": 3}, "shares_within_0.3_eV_of_the_conduction_band_bottom_percent": {"Si 3p": 29, "S 3p": 29, "the rest": 42}, "shares_of_the_highest_filled_state_percent": {"S 3p": 95, "Si 3p": 2, "the rest": 3}, "shares_of_the_lowest_empty_state_percent": {"Si 3p": 28, "S 3p": 27, "the rest": 45}}, "ground_state": {"method": "r²SCAN", "program": "our DFT code", "energy_above_hull_meV_per_atom": 49, "magnetic_order": "none"}, "notes_on_the_results": {"notes": ["Part of Si 3p lies far down, among the s bands, which pull its lower mark down to −12.9 eV, and can pull its centre too, which comes out at −6.44 eV, so neither is given as a value.", "The rest of the states lies in shells that aren't named, such as most elements' outer s, or in no orbital, as between the atoms. At the conduction-band bottom it is so large that the named shells are a poor description.", "The remaining notes are on the crystal's structure and ground state.", "The crystal lies 49 meV per atom above another structure of this formula, one built by analogy with a form of GeS₂, in space group P2_1/c, whose strongest bonds, judged by their lengths, form layers.", "Another structure of this formula, a measured one (COD 1010272) in space group Ibam, whose strongest bonds, judged by their lengths, form chains, lies 48 meV per atom below the crystal."]}, "run_times": {"this_property": ["Our DFT code, r²SCAN single point with density of states (12 atoms, 100 k-points, 700-point k-mesh for the density of states): 24 s on 16 vCPUs (AMD EPYC)."]}}